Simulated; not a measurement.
{"series": "On LiF(100), a reagent hands one NMe₂ to one Li atom, and leaves with one of the surface's halogen atoms", "what_changes": "the reagent", "about": "These values are gathered from the members' own records, and the series may have further members that aren't given here. A pair of members is compared in the methods that have both. The methods disagree on it if two put it in opposite orders, each by more than any stated margin, and it's otherwise too close to tell if one is within that margin. Signs are counted likewise. A percentage is null where the mean size is within the margin. Agreement between methods doesn't show that they're right.", "quantities": [{"quantity": "the barrier from the lowest earlier minimum on the surface to the saddle, in eV", "methods_and_checks": ["A model of a step in thermal atomic layer etching. Materials and reagents are varied systematically, so this pair needn't be a known or workable etch. A star marks what is bound to the surface. Each gas is the one written molecule, though some would condense or form dimers, as those of Al and Ga do strongly. Plane-wave PAW DFT on slabs in the DFT code, with no zero-point terms. A learned potential proposed the structures, r²SCAN+rVV10 converged them, and any other method is a single point on those. This sort missed our check against the temperatures at which chlorosilanes begin to exchange Cl for F on fluoride powders, which tests only an order. Over 14 cases, the path's highest point over the free reagent in r²SCAN+rVV10 put 16 of 22 like pairs (73%) in the measured order, where the mark was 75% and chance gives 50%. No other reagent or sort of surface was tested. Si(CH₃)₄, which doesn't react, lay above SiCl₄ on 5 of the 5 fluorides that have both values, where the mark was 5 of 6. No single step's measured barrier was found. RPBE has no dispersion term, so can put a state that dispersion binds, as it does a large adsorbed molecule, far too high. The methods' agreement is therefore also counted without it. A search with twice the effort and another seed led DFT to a highest saddle or a product over 0.1 eV lower in 8 of 28 repeated cases (by up to 1.19 eV), and to another sort of outcome in 3. On bare oxides alone, it found a lower one in 4 of 7. "], "members": [{"member": "Al(NMe₂)₃", "note": "F* + Al(NMe₂)₃ → NMe₂* + AlF(NMe₂)₂. NMe₂ is dimethylamide. Al goes to a bridging F of the same Li atom. The path also pulls the metal atom from its site. The Al–F bond is already made at the path's start, and its forming may have a barrier. In r²SCAN+rVV10 this path's own products lie 1.7 eV above the saddle. A second try's path, which wasn't taken, has its top 0.1 eV lower in r²SCAN+rVV10, so there may be an easier way. Its own record lists a doubt. Its saddle is very loose, or another motion's.", "r²SCAN+rVV10": 2.54, "HSE06-D3(BJ)": 2.49, "rev-vdW-DF2": 2.4, "RPBE": 2.17, "ωB97M-V": 2.58}, {"member": "B(NMe₂)₃", "note": "F* + B(NMe₂)₃ → NMe₂* + BF(NMe₂)₂. NMe₂ is dimethylamide. B goes to a bridging F of the same Li atom. A learned potential found a lower route with no saddle. The path also pulls the metal atom from its site. In r²SCAN+rVV10 this path's own products lie 0.8 eV above the saddle. Its own record lists a doubt. Its saddle is very loose, or another motion's.", "r²SCAN+rVV10": 2.92, "HSE06-D3(BJ)": 2.98, "rev-vdW-DF2": 2.83, "RPBE": 2.94, "ωB97M-V": 2.94}, {"member": "Ga(NMe₂)₃", "note": "F* + Ga(NMe₂)₃ → NMe₂* + GaF(NMe₂)₂. NMe₂ is dimethylamide. Ga goes to a bridging F that isn't bonded to that Li atom. The path rises with no saddle."}, {"member": "Si(CH₃)₃(NMe₂)", "note": "No reliable value was found."}, {"member": "Ti(NMe₂)₄", "note": "F* + Ti(NMe₂)₄ → NMe₂* + TiF(NMe₂)₃. NMe₂ is dimethylamide. Ti goes to a bridging F of the same Li atom. The Ti–F bond is already made at the path's start, and its forming may have a barrier. In r²SCAN+rVV10 this path's own products lie 0.3 eV above the saddle. No path was converged up to one of its minima, so a higher saddle may lie there. Its path's highest saddle is another motion's."}], "agreement": {"margin": 0.03, "all methods but RPBE": {"on_each_member's_sign": {"agree": 2, "disagree": 0}, "on_each_pair's_order": {"agree": 1, "disagree": 0}}, "all methods": {"on_each_member's_sign": {"agree": 2, "disagree": 0}, "on_each_pair's_order": {"agree": 1, "disagree": 0}}, "HSE06-D3(BJ) against r²SCAN+rVV10": {"on_each_member's_sign": {"agree": 2, "disagree": 0}, "on_each_pair's_order": {"agree": 1, "disagree": 0}, "mean_difference": 0.005, "mean_absolute_difference_as_percent_of_the_mean_size": 2.0, "mean_absolute_difference_in_changes_between_members_as_percent_of_their_mean_size": 28.9}, "rev-vdW-DF2 against r²SCAN+rVV10": {"on_each_member's_sign": {"agree": 2, "disagree": 0}, "on_each_pair's_order": {"agree": 1, "disagree": 0}, "mean_difference": -0.115, "mean_absolute_difference_as_percent_of_the_mean_size": 4.2, "mean_absolute_difference_in_changes_between_members_as_percent_of_their_mean_size": 13.2}, "ωB97M-V against r²SCAN+rVV10": {"on_each_member's_sign": {"agree": 2, "disagree": 0}, "on_each_pair's_order": {"agree": 1, "disagree": 0}, "mean_difference": 0.03, "mean_absolute_difference_as_percent_of_the_mean_size": 1.1, "mean_absolute_difference_in_changes_between_members_as_percent_of_their_mean_size": 5.3}, "RPBE against r²SCAN+rVV10": {"on_each_member's_sign": {"agree": 2, "disagree": 0}, "on_each_pair's_order": {"agree": 1, "disagree": 0}, "mean_difference": -0.175, "mean_absolute_difference_as_percent_of_the_mean_size": 7.1, "mean_absolute_difference_in_changes_between_members_as_percent_of_their_mean_size": 102.6}}}, {"quantity": "the saddle's energy from the gas, in eV", "methods_and_checks": ["A model of a step in thermal atomic layer etching. Materials and reagents are varied systematically, so this pair needn't be a known or workable etch. A star marks what is bound to the surface. Each gas is the one written molecule, though some would condense or form dimers, as those of Al and Ga do strongly. Plane-wave PAW DFT on slabs in the DFT code, with no zero-point terms. A learned potential proposed the structures, r²SCAN+rVV10 converged them, and any other method is a single point on those. This sort missed our check against the temperatures at which chlorosilanes begin to exchange Cl for F on fluoride powders, which tests only an order. Over 14 cases, the path's highest point over the free reagent in r²SCAN+rVV10 put 16 of 22 like pairs (73%) in the measured order, where the mark was 75% and chance gives 50%. No other reagent or sort of surface was tested. Si(CH₃)₄, which doesn't react, lay above SiCl₄ on 5 of the 5 fluorides that have both values, where the mark was 5 of 6. No single step's measured barrier was found. RPBE has no dispersion term, so can put a state that dispersion binds, as it does a large adsorbed molecule, far too high. The methods' agreement is therefore also counted without it. A search with twice the effort and another seed led DFT to a highest saddle or a product over 0.1 eV lower in 8 of 28 repeated cases (by up to 1.19 eV), and to another sort of outcome in 3. On bare oxides alone, it found a lower one in 4 of 7. "], "members": [{"member": "Al(NMe₂)₃", "note": "F* + Al(NMe₂)₃ → NMe₂* + AlF(NMe₂)₂. NMe₂ is dimethylamide. Al goes to a bridging F of the same Li atom. The path also pulls the metal atom from its site. The Al–F bond is already made at the path's start, and its forming may have a barrier. In r²SCAN+rVV10 this path's own products lie 1.7 eV above the saddle. A second try's path, which wasn't taken, has its top 0.1 eV lower in r²SCAN+rVV10, so there may be an easier way. Its own record lists a doubt. Its saddle is very loose, or another motion's.", "r²SCAN+rVV10": 1.09, "HSE06-D3(BJ)": 0.7, "rev-vdW-DF2": 1.26, "RPBE": 2.37, "ωB97M-V": 1.16}, {"member": "B(NMe₂)₃", "note": "F* + B(NMe₂)₃ → NMe₂* + BF(NMe₂)₂. NMe₂ is dimethylamide. B goes to a bridging F of the same Li atom. A learned potential found a lower route with no saddle. The path also pulls the metal atom from its site. In r²SCAN+rVV10 this path's own products lie 0.8 eV above the saddle. Its own record lists a doubt. Its saddle is very loose, or another motion's.", "r²SCAN+rVV10": 2.37, "HSE06-D3(BJ)": 2.15, "rev-vdW-DF2": 2.4, "RPBE": 3.35, "ωB97M-V": 2.4}, {"member": "Ga(NMe₂)₃", "note": "F* + Ga(NMe₂)₃ → NMe₂* + GaF(NMe₂)₂. NMe₂ is dimethylamide. Ga goes to a bridging F that isn't bonded to that Li atom. The path rises with no saddle."}, {"member": "Si(CH₃)₃(NMe₂)", "note": "No reliable value was found."}, {"member": "Ti(NMe₂)₄", "note": "F* + Ti(NMe₂)₄ → NMe₂* + TiF(NMe₂)₃. NMe₂ is dimethylamide. Ti goes to a bridging F of the same Li atom. The Ti–F bond is already made at the path's start, and its forming may have a barrier. In r²SCAN+rVV10 this path's own products lie 0.3 eV above the saddle. No path was converged up to one of its minima, so a higher saddle may lie there. Its path's highest saddle is another motion's."}], "agreement": {"margin": 0.03, "all methods but RPBE": {"on_each_member's_sign": {"agree": 2, "disagree": 0}, "on_each_pair's_order": {"agree": 1, "disagree": 0}}, "all methods": {"on_each_member's_sign": {"agree": 2, "disagree": 0}, "on_each_pair's_order": {"agree": 1, "disagree": 0}}, "HSE06-D3(BJ) against r²SCAN+rVV10": {"on_each_member's_sign": {"agree": 2, "disagree": 0}, "on_each_pair's_order": {"agree": 1, "disagree": 0}, "mean_difference": -0.305, "mean_absolute_difference_as_percent_of_the_mean_size": 17.6, "mean_absolute_difference_in_changes_between_members_as_percent_of_their_mean_size": 13.3}, "rev-vdW-DF2 against r²SCAN+rVV10": {"on_each_member's_sign": {"agree": 2, "disagree": 0}, "on_each_pair's_order": {"agree": 1, "disagree": 0}, "mean_difference": 0.1, "mean_absolute_difference_as_percent_of_the_mean_size": 5.8, "mean_absolute_difference_in_changes_between_members_as_percent_of_their_mean_size": 10.9}, "ωB97M-V against r²SCAN+rVV10": {"on_each_member's_sign": {"agree": 2, "disagree": 0}, "on_each_pair's_order": {"agree": 1, "disagree": 0}, "mean_difference": 0.05, "mean_absolute_difference_as_percent_of_the_mean_size": 2.9, "mean_absolute_difference_in_changes_between_members_as_percent_of_their_mean_size": 3.1}, "RPBE against r²SCAN+rVV10": {"on_each_member's_sign": {"agree": 2, "disagree": 0}, "on_each_pair's_order": {"agree": 1, "disagree": 0}, "mean_difference": 1.13, "mean_absolute_difference_as_percent_of_the_mean_size": 65.3, "mean_absolute_difference_in_changes_between_members_as_percent_of_their_mean_size": 23.4}}}, {"quantity": "the adsorption energy, in eV", "methods_and_checks": ["A model of a step in thermal atomic layer etching. Materials and reagents are varied systematically, so this pair needn't be a known or workable etch. A star marks what is bound to the surface. Each gas is the one written molecule, though some would condense or form dimers, as those of Al and Ga do strongly. Plane-wave PAW DFT on slabs in the DFT code, with no zero-point terms. A learned potential proposed the structures, r²SCAN+rVV10 converged them, and any other method is a single point on those. This sort missed our check against the temperatures at which chlorosilanes begin to exchange Cl for F on fluoride powders, which tests only an order. Over 14 cases, the path's highest point over the free reagent in r²SCAN+rVV10 put 16 of 22 like pairs (73%) in the measured order, where the mark was 75% and chance gives 50%. No other reagent or sort of surface was tested. Si(CH₃)₄, which doesn't react, lay above SiCl₄ on 5 of the 5 fluorides that have both values, where the mark was 5 of 6. No single step's measured barrier was found. RPBE has no dispersion term, so can put a state that dispersion binds, as it does a large adsorbed molecule, far too high. The methods' agreement is therefore also counted without it. A search with twice the effort and another seed led DFT to a highest saddle or a product over 0.1 eV lower in 8 of 28 repeated cases (by up to 1.19 eV), and to another sort of outcome in 3. On bare oxides alone, it found a lower one in 4 of 7. "], "members": [{"member": "Al(NMe₂)₃", "note": "F* + Al(NMe₂)₃ → NMe₂* + AlF(NMe₂)₂. NMe₂ is dimethylamide. The gas is bound as an adduct, by its Al to the surface's F. Its own record lists a doubt.", "r²SCAN+rVV10": -1.45, "HSE06-D3(BJ)": -1.79, "rev-vdW-DF2": -1.14, "RPBE": 0.2, "ωB97M-V": -1.42}, {"member": "B(NMe₂)₃", "note": "F* + B(NMe₂)₃ → NMe₂* + BF(NMe₂)₂. NMe₂ is dimethylamide. Its own record lists a doubt.", "r²SCAN+rVV10": -0.55, "HSE06-D3(BJ)": -0.84, "rev-vdW-DF2": -0.43, "RPBE": 0.4, "ωB97M-V": -0.54}, {"member": "Ga(NMe₂)₃", "note": "F* + Ga(NMe₂)₃ → NMe₂* + GaF(NMe₂)₂. NMe₂ is dimethylamide. The gas is bound as an adduct, by its Ga to the surface's F. Its own record lists a doubt.", "r²SCAN+rVV10": -1.11, "HSE06-D3(BJ)": -1.41, "rev-vdW-DF2": -0.78, "RPBE": 0.61, "ωB97M-V": -1.09}, {"member": "Si(CH₃)₃(NMe₂)", "note": "F* + Si(CH₃)₃(NMe₂) → NMe₂* + SiF(CH₃)₃. NMe₂ is dimethylamide. Its own record lists a doubt.", "r²SCAN+rVV10": -0.61, "HSE06-D3(BJ)": -0.84, "rev-vdW-DF2": -0.46, "RPBE": 0.43, "ωB97M-V": -0.6}, {"member": "Ti(NMe₂)₄", "note": "F* + Ti(NMe₂)₄ → NMe₂* + TiF(NMe₂)₃. NMe₂ is dimethylamide. Its own record lists a doubt.", "r²SCAN+rVV10": -0.59, "HSE06-D3(BJ)": -0.95, "rev-vdW-DF2": -0.39, "RPBE": 0.8}], "agreement": {"margin": 0.03, "all methods but RPBE": {"on_each_member's_sign": {"agree": 5, "disagree": 0}, "on_each_pair's_order": {"agree": 7, "disagree": 2, "too_close_to_tell": 1}}, "all methods": {"on_each_member's_sign": {"agree": 0, "disagree": 5}, "on_each_pair's_order": {"agree": 5, "disagree": 4, "too_close_to_tell": 1}}, "HSE06-D3(BJ) against r²SCAN+rVV10": {"on_each_member's_sign": {"agree": 5, "disagree": 0}, "on_each_pair's_order": {"agree": 8, "disagree": 0, "too_close_to_tell": 2}, "mean_difference": -0.304, "mean_absolute_difference_as_percent_of_the_mean_size": 35.3, "mean_absolute_difference_in_changes_between_members_as_percent_of_their_mean_size": 13.4}, "rev-vdW-DF2 against r²SCAN+rVV10": {"on_each_member's_sign": {"agree": 5, "disagree": 0}, "on_each_pair's_order": {"agree": 7, "disagree": 1, "too_close_to_tell": 2}, "mean_difference": 0.222, "mean_absolute_difference_as_percent_of_the_mean_size": 25.8, "mean_absolute_difference_in_changes_between_members_as_percent_of_their_mean_size": 25.0}, "ωB97M-V against r²SCAN+rVV10": {"on_each_member's_sign": {"agree": 4, "disagree": 0}, "on_each_pair's_order": {"agree": 6, "disagree": 0}, "mean_difference": 0.0175, "mean_absolute_difference_as_percent_of_the_mean_size": 1.9, "mean_absolute_difference_in_changes_between_members_as_percent_of_their_mean_size": 2.2}, "RPBE against r²SCAN+rVV10": {"on_each_member's_sign": {"agree": 0, "disagree": 5}, "on_each_pair's_order": {"agree": 5, "disagree": 3, "too_close_to_tell": 2}, "mean_difference": 1.35, "mean_absolute_difference_as_percent_of_the_mean_size": 156.6, "mean_absolute_difference_in_changes_between_members_as_percent_of_their_mean_size": 92.7}}}, {"quantity": "the reaction energy, in eV", "methods_and_checks": ["A model of a step in thermal atomic layer etching. Materials and reagents are varied systematically, so this pair needn't be a known or workable etch. A star marks what is bound to the surface. Each gas is the one written molecule, though some would condense or form dimers, as those of Al and Ga do strongly. Plane-wave PAW DFT on slabs in the DFT code, with no zero-point terms. A learned potential proposed the structures, r²SCAN+rVV10 converged them, and any other method is a single point on those. This sort missed our check against the temperatures at which chlorosilanes begin to exchange Cl for F on fluoride powders, which tests only an order. Over 14 cases, the path's highest point over the free reagent in r²SCAN+rVV10 put 16 of 22 like pairs (73%) in the measured order, where the mark was 75% and chance gives 50%. No other reagent or sort of surface was tested. Si(CH₃)₄, which doesn't react, lay above SiCl₄ on 5 of the 5 fluorides that have both values, where the mark was 5 of 6. No single step's measured barrier was found. RPBE has no dispersion term, so can put a state that dispersion binds, as it does a large adsorbed molecule, far too high. The methods' agreement is therefore also counted without it. A search with twice the effort and another seed led DFT to a highest saddle or a product over 0.1 eV lower in 8 of 28 repeated cases (by up to 1.19 eV), and to another sort of outcome in 3. On bare oxides alone, it found a lower one in 4 of 7. "], "members": [{"member": "Al(NMe₂)₃", "note": "F* + Al(NMe₂)₃ → NMe₂* + AlF(NMe₂)₂. NMe₂ is dimethylamide. The surface after is in the lowest form that was found with the ligand on that atom, and not the path's own. Its own record lists a doubt.", "r²SCAN+rVV10": 1.82, "rev-vdW-DF2": 1.79, "RPBE": 1.87, "HSE06-D3(BJ)": 1.68, "ωB97M-V": 1.81}, {"member": "B(NMe₂)₃", "note": "F* + B(NMe₂)₃ → NMe₂* + BF(NMe₂)₂. NMe₂ is dimethylamide. The surface after is in the lowest form that was found with the ligand on that atom, and not the path's own. Its own record lists a doubt.", "r²SCAN+rVV10": 2.28, "rev-vdW-DF2": 2.28, "RPBE": 2.27, "HSE06-D3(BJ)": 2.12, "ωB97M-V": 2.26}, {"member": "Ga(NMe₂)₃", "note": "F* + Ga(NMe₂)₃ → NMe₂* + GaF(NMe₂)₂. NMe₂ is dimethylamide. The surface after is in the lowest form that was found with the ligand on that atom, and not the path's own. Its own record lists a doubt.", "r²SCAN+rVV10": 2.25, "rev-vdW-DF2": 2.21, "RPBE": 2.25, "HSE06-D3(BJ)": 2.1, "ωB97M-V": 2.24}, {"member": "Si(CH₃)₃(NMe₂)", "note": "F* + Si(CH₃)₃(NMe₂) → NMe₂* + SiF(CH₃)₃. NMe₂ is dimethylamide. The surface after is in the lowest form that was found with the ligand on that atom, and not the path's own. Its own record lists a doubt.", "r²SCAN+rVV10": 1.88, "rev-vdW-DF2": 1.88, "RPBE": 1.96, "HSE06-D3(BJ)": 1.77, "ωB97M-V": 1.89}, {"member": "Ti(NMe₂)₄", "note": "F* + Ti(NMe₂)₄ → NMe₂* + TiF(NMe₂)₃. NMe₂ is dimethylamide. Its own record lists a doubt.", "r²SCAN+rVV10": 1.69, "HSE06-D3(BJ)": 1.59, "rev-vdW-DF2": 1.68, "RPBE": 1.71}], "agreement": {"margin": 0.03, "all methods but RPBE": {"on_each_member's_sign": {"agree": 5, "disagree": 0}, "on_each_pair's_order": {"agree": 9, "disagree": 0, "too_close_to_tell": 1}}, "all methods": {"on_each_member's_sign": {"agree": 5, "disagree": 0}, "on_each_pair's_order": {"agree": 9, "disagree": 0, "too_close_to_tell": 1}}, "rev-vdW-DF2 against r²SCAN+rVV10": {"on_each_member's_sign": {"agree": 5, "disagree": 0}, "on_each_pair's_order": {"agree": 9, "disagree": 0, "too_close_to_tell": 1}, "mean_difference": -0.016, "mean_absolute_difference_as_percent_of_the_mean_size": 0.8, "mean_absolute_difference_in_changes_between_members_as_percent_of_their_mean_size": 6.8}, "HSE06-D3(BJ) against r²SCAN+rVV10": {"on_each_member's_sign": {"agree": 5, "disagree": 0}, "on_each_pair's_order": {"agree": 9, "disagree": 0, "too_close_to_tell": 1}, "mean_difference": -0.132, "mean_absolute_difference_as_percent_of_the_mean_size": 6.7, "mean_absolute_difference_in_changes_between_members_as_percent_of_their_mean_size": 9.9}, "ωB97M-V against r²SCAN+rVV10": {"on_each_member's_sign": {"agree": 4, "disagree": 0}, "on_each_pair's_order": {"agree": 5, "disagree": 0, "too_close_to_tell": 1}, "mean_difference": -0.0075, "mean_absolute_difference_as_percent_of_the_mean_size": 0.6, "mean_absolute_difference_in_changes_between_members_as_percent_of_their_mean_size": 5.1}, "RPBE against r²SCAN+rVV10": {"on_each_member's_sign": {"agree": 5, "disagree": 0}, "on_each_pair's_order": {"agree": 9, "disagree": 0, "too_close_to_tell": 1}, "mean_difference": 0.028, "mean_absolute_difference_as_percent_of_the_mean_size": 1.6, "mean_absolute_difference_in_changes_between_members_as_percent_of_their_mean_size": 14.3}}}]}